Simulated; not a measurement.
{"formula": "Y2IrO6", "space_group": "P4_2/mnm", "property": "band gap and magnetic moments under pressure", "method": {"name": "r²SCAN, from cells of slightly less and more volume with the shape and atoms relaxed, at 0 K", "program": "dft", "known_error": "In our tests of r²SCAN on nine mostly stiff crystals without moments, the gap's dE/d ln V was on average 1.0 eV from the measured one and its dE/dP 7 meV per GPa, though a soft crystal's error per GPa can be many times that, and those tests say nothing of a magnet's slopes."}, "notes": ["The slopes leave out spin–orbit coupling, which can change them.", "The remaining notes are on the crystal's structure and ground state.", "With spin–orbit coupling a gap in r²SCAN is usually too narrow, so it needn't be nearer the real one than the gap without.", "The magnetic orders were compared without spin–orbit coupling, which is strong on Ir, and can change which is lowest.", "r²SCAN can choose the wrong magnetic order, or give one to a crystal that really has none."], "caution": "Some of these results are doubtful; see the notes after them.", "values": {"gap_slope_with_pressure_meV_per_GPa": -0.1, "gap_slope_with_log_volume_eV": 0.03, "least_direct_gap_slope_with_log_volume_eV": -0.12, "log_moment_slope_with_log_volume": 0.16, "hydrostatic_bulk_modulus_GPa": 169}, "structure": {"cell": {"a": 4.944, "c": 9.927}, "sites": [["Y", "4e", 0, 0, 0.3318], ["Ir", "2a", 0, 0, 0], ["O", "4f", 0.2755, 0.2755, 0], ["O", "8j", 0.3155, 0.3155, 0.3552]], "relaxed_in": "r²SCAN", "starting_structure": "a calculated one from the Alexandria database"}, "ground_state": {"method": "r²SCAN", "program": "dft", "energy_above_hull_meV_per_atom": 74, "band_gap_eV": 0.6, "band_gap_with_spin_orbit_eV": 0.49, "magnetic_order": "antiferromagnetic"}, "notes_on_the_results": {"notes": ["With 2% less and more volume (steps of 0.02 in ln V), and the shape and atoms relaxed, in the same magnetic order, the pressure changes by +3.54 and −3.23 GPa, which is a bulk modulus of 169 GPa. Each 1% of volume changes a by 0.39% and c by 0.21%.", "The r²SCAN gap changes by 0 meV when squeezed and by +1 meV when stretched, so dE/d ln V is 0.03 eV and dE/dP is −0.1 meV per GPa.", "The least direct gap changes by +3 meV when squeezed and by −2 meV when stretched, so its dE/d ln V is −0.12 eV and its dE/dP is 0.7 meV per GPa.", "The integral of the spin density's size, which is 0.32 μB per atom, changes by −0.31% when squeezed and by +0.31% when stretched, so d ln m/d ln V is 0.16.", "A slope of under 1 eV in the volume is within the method's error, so even its sign is unsure.", "The remaining notes are on the crystal's structure and ground state.", "Another structure of this formula, one from Alexandria in space group P2_1/c, lies 36 meV per atom below the crystal.", "The ground state's band edges weren't searched for again with spin–orbit coupling, so its gap with that may be too wide.", "Without a U, the gap in r²SCAN of a compound with moments on an open d shell can be several times too narrow."]}, "run_times": {"this_property": ["r²SCAN relaxation in a fixed cell, 6 runs (36 atoms, 90 k-points, spin-polarised): from 28 s (2 steps) to 75 s (5 steps) on 16 vCPUs (AMD EPYC), summing to 4.6 min.", "r²SCAN single point with band energies, 3 runs (36 atoms, 90 k-points, bands at 34 k-points, spin-polarised): 35 to 47 s each on 16 vCPUs (AMD EPYC), summing to 2.0 min.", "Together these used 1.8 vCPU-hours."]}}